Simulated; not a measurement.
{"formula": "Cu3PSe4", "space_group": "Pmn2_1", "property": "surface energy and band edges", "of": {"face": "(0 1 0)", "termination": "Cu2Se2, with PSe at 1.03 Å beneath it as cut"}, "method": {"name": "r²SCAN on a slab, with HSE06 for the band edges that are marked so", "program": "dft", "known_error": "In our tests on ten faces, ionisation energies were on average 0.4 eV off in HSE06 and 0.8 in r²SCAN, and up to 1.1 and 1.7 too low (MgO), and seven faces' affinities 0.3 and 0.4 eV off on average, and up to 0.9 and 1.2; the surface energy is untested."}, "notes": ["The cut breaks 8.2 Cu–Se (2.41 Å) bonds per nm², for the two new faces together.", "The slab is bare and stoichiometric. A learned potential (PET-OMat) chose its cut and starting positions, from which r²SCAN relaxed it, with its middle held. A reconstruction may have been missed.", "The remaining notes are on the crystal's structure and ground state.", "r²SCAN puts Cu's and Ag's filled d levels too high, so such a compound's gap is typically 0.6 to 1.1 eV too narrow, and can close."], "structure": {"cell": {"a": 7.675, "b": 6.668, "c": 6.377}, "sites": [["Cu", "2a", 0, 0.1539, 0], ["Cu", "4b", 0.2465, 0.3242, 0.4897], ["P", "2a", 0, 0.8275, 0.4989], ["Se", "2a", 0, 0.1453, 0.623], ["Se", "2a", 0, 0.8214, 0.1423], ["Se", "4b", 0.2427, 0.6639, 0.6168]], "relaxed_in": "r²SCAN", "starting_structure": "a measured one from the Crystallography Open Database", "slab": {"atoms": 48, "thickness_A": 20.0, "surface_cell": {"a": 6.38, "b": 7.68, "gamma": 90.0}}}, "values": {"surface_energy_J_per_m2": 0.23, "ionisation_energy_eV": 4.79, "electron_affinity_eV": 4.45, "ionisation_energy_hse06_eV": 5.28, "electron_affinity_hse06_eV": 4.21, "gap_at_face_eV": 0.34, "tensile_surface_stress_averaged_over_directions_N_per_m": 0.1, "outer_atoms_move_out_from_slab_middle_A": {"Cu": -0.7, "Se": 0.06}}, "ground_state": {"method": "r²SCAN", "program": "dft", "energy_above_hull_meV_per_atom": 0, "magnetic_order": "none"}, "run_times": {"this_property": ["The learned potential PET-OMat, first guess at the structure, which DFT may not use (16 atoms): 9 s on 4 vCPUs (AMD EPYC).", "The learned potential PET-OMat, screening and relaxations of candidate slabs, 3 runs (at most 128 atoms): from 55 s (1 face) to 7.1 min (13 faces) on 16 vCPUs (AMD EPYC), summing to 8.9 min.", "r²SCAN relaxation in a fixed cell, 9 runs (cell with vacuum): from 36 s (32 atoms, 12 k-points, 6 steps) to 4.7 min (48 atoms, 36 k-points, 8 steps) on 16 vCPUs, summing to 15 min.", "r²SCAN single point, 13 runs: from 21 s (32 atoms, 12 k-points, cell with vacuum) to 3.5 min (48 atoms, 81 k-points, cell with vacuum) on 16 vCPUs, summing to 18 min.", "r²SCAN single point, 5 runs: from 31 s (16 atoms, 5×5×5 k-mesh) to 76 s (16 atoms, 120 k-points) on 4 vCPUs, summing to 3.8 min.", "r²SCAN single point with band energies, 3 runs (cell with vacuum): from 90 s (48 atoms, 25 k-points, bands at 16 k-points) to 2.0 min (64 atoms, 15 k-points, bands at 14 k-points) on 16 vCPUs (AMD EPYC), summing to 5.3 min.", "r²SCAN single point with band energies, 2 runs (16 atoms, bands at 1 k-point): 20 s (54 k-points) and 22 s (64 k-points) on 4 vCPUs (AMD EPYC).", "HSE06 single point with band energies (16 atoms, 54 k-points, bands at 3 k-points): 78 s on 16 vCPUs (AMD EPYC).", "HSE06 single point (48 atoms, 6 k-points, cell with vacuum): 28 min on 32 vCPUs (AMD EPYC).", "HSE06 single point, 3 runs (32 atoms, cell with vacuum): from 12 min (9 k-points) to 31 min (12 k-points) on 16 vCPUs (AMD EPYC), summing to 59 min.", "Together these used 44 vCPU-hours.", "These runs were for 4 cuts of its faces together."]}}